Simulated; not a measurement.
{"formula": "Rb3NpS4", "space_group": "P2/c", "property": "magnetic ground state among collinear orders", "method": {"name": "r²SCAN+rVV10", "program": "dft", "known_error": "On compounds of Ce, Yb and the actinides in our tests, it told rightly whether a magnet has a net moment or is an antiferromagnet in 29 of 41, and gave moments to 30 of 43 that have no magnetic order."}, "notes": ["The moments are spins alone, and a site's is that within a sphere whose radius is about 0.4 of its atom's shortest bond.", "A label such as S1 counts that element's sites, in the structure's order.", "The values with spin–orbit coupling rest on a further run, with no atom moved and the spins started along c. All the others leave it out. A small change in an actinide's spin doesn't show that the coupling matters little.", "A partly filled 5f shell has several states in r²SCAN, and a calculation can end in one that is up to 0.1 eV per atom above the lowest, with another gap and another ranking of the magnetic orders.", "The moments on neptunium are the spins alone, without the orbital moment, which opposes the spin and is usually as large or larger. The real moments on neptunium, and their order, may be quite different, or they may vanish.", "r²SCAN puts the filled 5f levels of neptunium too high and the empty ones too low, so the real gap may be much wider than r²SCAN's."], "caution": "Some of these results are doubtful; see the notes after them.", "structure": {"cell": {"a": 8.036, "b": 9.012, "c": 7.219, "beta": 109.18}, "sites": [["Rb", "2e", 0, 0.1071, 0.25], ["Rb", "2e", 0, 0.6128, 0.25], ["Rb", "2f", 0.5, 0.3902, 0.25], ["Np", "2f", 0.5, 0.8858, 0.25], ["S", "4g", 0.2864, 0.3119, 0.5524], ["S", "4g", 0.3186, 0.0985, 0.0023]], "relaxed_in": "r²SCAN+rVV10", "starting_structure": "a calculated one from the Alexandria database"}, "values": {"magnetic_order": "antiferromagnetic", "kind_of_order_is_decided_in_this_method": false, "net_moment_μB_per_formula_unit": 0.0, "site_moments_μB": {"Np": [2.42, -2.42], "S1": [0.12, -0.12], "S2": [0.15, -0.15]}, "with_spin_orbit": {"sizes_of_spin_moments_μB": {"Np": 2.22, "S": 0.12}}, "without_it_on_the_same_k_points": {"sizes_of_spin_moments_μB": {"Np": 2.42, "S": 0.14}}}, "ground_state": {"method": "r²SCAN+rVV10", "program": "dft", "energy_above_hull_meV_per_atom": 44}, "notes_on_the_results": {"notes": ["By their coarse meshes of k-points, the list's energies can be several meV off.", "The magnetic order is undecided, since the lowest states are too close to rank with confidence. One of them has a net moment of 2.0 μB per formula unit, and the values are for another. Spins are parallel out to 7.83 Å, and opposed in all of the Np–Np pairs at 7.92 Å and in all at 8.04 Å. The spins form alternating (100) layers, 7.6 Å apart.", "This is the lowest state found from 11 collinear starts. The list's distances and energies, per Np, are from rougher runs with fewer k-points, on the structure relaxed from parallel spins. With the full k-points, and relaxed only where that promised a gain, this state lies 0.3 meV per Np below parallel spins. Relaxing this order promised next to no gain, so its structure is the one to which the parallel start relaxed. In the rougher runs, an opposed order at −0.4 meV per Np has a gap in r²SCAN+rVV10 that is 0.06 eV wider than parallel spins'. The list leaves out further states, from +81 up.", "The ground state's band edges weren't searched for again with spin–orbit coupling, so its gap with that may be too wide."]}}